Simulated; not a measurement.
{"formula": "Ag2HfF6", "space_group": "P-62m", "property": "point defect", "of": {"defect": "Sc on Hf's site"}, "method": {"name": "r²SCAN supercell at one k-point, searched from several starting structures in PBEsol, relaxed in VASP, given its energies by single points in our DFT code, corrected for its size, and set against HSE06's band edges", "program": "VASP 6.6.1 for the supercells' structures, with our DFT code for their energies, our DFT code for the band edges and the permittivity, and pydefect 0.10.1 for the correction", "known_error": "Twenty-four acceptors' levels were 0.26 eV from measured ones on average, and mostly too deep, and localised holes were up to 0.8 eV too deep; formation energies were 0.5 eV off for Schottky and Frenkel pairs, nearly all in halides, and a like calculation of neutral oxygen vacancies was 0.8 eV off. All those tests but the oxygen vacancies' had VASP's energies for the supercells, and not our DFT code's. The cells weren't relaxed again in our DFT code, which would usually change the energies only slightly. A capture's relaxation and emission peak are more sensitive to that."}, "notes": ["Charges from +1 to −1 were calculated, in a supercell of 81 atoms whose images lie 10.2 Å apart. There, at one mean-value k-point, away from Γ, VASP relaxed ten defect structures with PBEsol, and then, with r²SCAN, the best at each charge that the defect held. A relaxation stops, often at its first step in the second functional, once it is predicted to gain under 4 meV more in the first or 8 meV in the second, and that gain is counted. One that runs out of steps may have up to 50 meV left. The size correction (after Kumagai and Oba) uses a static permittivity of 7.4 to 13.4 by axis.", "Where Sc has a partly filled d or f shell, its levels are less sure, since r²SCAN misplaces such a shell.", "The remaining notes are on the crystal's structure and ground state.", "r²SCAN puts Cu's and Ag's filled d levels too high, so such a compound's gap is typically 1 to 2 eV too narrow, and can close.", "With spin–orbit coupling a gap in r²SCAN is usually too narrow, so it needn't be nearer the real one than the gap without."], "caution": "Some of these results are doubtful; see the notes after them.", "values": {"host_band_gap_eV": 4.57, "stable_charges": [0, -1], "further_charges_may_be_stable": true, "transition_levels": [{"charges": "0/-1", "above_valence_band_eV": 1.88, "below_conduction_band_eV": 2.69, "kind": "hole localised at the defect"}], "formation_energy_with_fermi_level_at_valence_band_top_eV": {"0": 0.05, "-1": 1.94}, "formation_energy_with_fermi_level_in_mid_gap_eV": -0.35, "growth_for_these_energies": {"favours_the_defect": "most", "chemical_potentials_from_elements_at_0_K_eV": {"Sc": -11.94, "Hf": -13.69}, "in_equilibrium_with": ["the phases into which the crystal would decompose, in its place", "solid AgF from our own calculations", "solid Ag₇Hf₆F₃₁ (structure by analogy)", "solid Ag₃F₄ (structure by analogy)", "solid Ag₂ScF₅ (structure by analogy)"]}, "unpaired_electrons": {"0": 1, "-1": 0}, "capture_of_a_carrier": {"charge_before": 0, "captures": "electron", "zero_phonon_line_eV": 2.69, "relaxation_energy_eV": 1.54, "mean_phonon_energy_meV": 42, "huang_rhys_factor": 36.6, "classical_barrier_to_nonradiative_capture_eV": 0.21, "emission_peak_if_radiative_eV": 1.15, "emission_width_at_300_K_eV": 0.73}}, "structure": {"cell": {"a": 6.143, "c": 3.411}, "sites": [["Ag", "2c", "1/3", "2/3", 0], ["Hf", "1b", 0, 0, 0.5], ["F", "3f", 0.2279, 0, 0], ["F", "3g", 0.664, 0, 0.5]], "relaxed_in": "r²SCAN", "starting_structure": "a calculated one, made by putting other elements into a structure from the Materials Project or the Crystallography Open Database and relaxing it with the learned potential PET-OMat"}, "ground_state": {"method": "r²SCAN", "program": "our DFT code", "energy_above_hull_meV_per_atom": 15, "magnetic_order": "none"}, "notes_on_the_results": {"notes": ["Aligned by the mean electrostatic potential, HSE06's valence-band top lies 1.08 eV below r²SCAN's, and its conduction-band bottom 0.55 eV above r²SCAN's, whose gap is 2.93 eV with the supercell's settings. These values leave out spin–orbit coupling, which narrows the ground state's gap by 0.21 eV. Unless it is said below, a deep level stays put while those edges move, so its depth changes by that edge's shift.", "The formation energies and levels are from single points in our DFT code with r²SCAN, at the same k-point, on the structures that VASP relaxed: the perfect cell's and the defect's at charges of +1, 0 and −1, and also as the trapped hole distorts it. The elements' energies are our DFT code's too, as the chemical potentials are. The structures, the spins, the orbitals that decide which states count and the relaxation that follows a capture are VASP's. So are r²SCAN's own gap and band edges above, and the energy by which the perfect crystal traps a carrier, which therefore compares only roughly with the energies here.", "At the level (0/−1) the hole is localised on a single Ag (one with 4 F neighbours). Its energy is taken from the orbital that it empties, in the distorted cell with that orbital filled, since r²SCAN would spread it out, and moves with the valence-band top from r²SCAN to HSE06. It isn't known whether the defect can turn positive, since no starting structure put a second hole into the first one's distortion.", "At a charge of −1, it has 9 F at 2.09 to 2.28 Å, where Hf had 9 F at 2.06 to 2.21 Å. At a charge of 0 the defect has the localised hole. 80% of its orbital is on one Ag, with 7% on one F nearby. The Ag's 4 bonds to F, of 2.40 to 2.60 Å, change by between −0.46 and +0.04 Å. The Ag moves 0.38 Å relative to those neighbours.", "These energies put the crystal 7 meV per atom above its competing phases of other formulas, which is within the functional's error, so it is taken as level with them, which narrows the chemical potentials' range or fixes them.", "At a charge of 0 the defect can capture an electron from the conduction-band bottom, which frees 2.69 eV. The atoms then move, by 7.5 amu^½ Å in mass-weighted distance, and give 1.54 eV to phonons, so the emission peaks at 1.15 eV. Of that relaxation, 0.41 eV is the correction for the cell's size, mostly for the ions' polarisation beyond it. The motion and its forces are only those within the cell. By the forces that set off that motion, the phonons' mean energy is 42 meV, and so the Huang–Rhys factor is 37. That makes the band 0.60 eV wide at half its height in the cold, and 0.73 eV at 300 K. The two states' parabolas cross 0.21 eV up, which is the classical barrier to capture without light. Any error in HSE06's gap passes into these energies. Stiff modes rule the phonons' mean energy, so the Huang–Rhys factor is a lower bound. In our tests in GaN, this method's emission peaks were 0.15 to 0.9 eV too low.", "These further numbers aren't settled. A state at a charge of +1 isn't counted, since this method can't put a further, loosely held hole on the same footing as the trapped first one. If it is counted, then by r²SCAN's own states, at +1, 0 and −1, without the trapped one, (+1/0) lies 0.72 eV above the valence-band top.", "By this method a hole also traps itself in the perfect crystal, by 1.34 eV, so no more than the rest of its depth binds it to the defect.", "F₂ is taken as no richer than at 1000 K and 1 bar, and all else is at 0 K. With the Fermi level less than 2.63 eV below the conduction-band bottom its energy is below zero, so it would form until it had pushed the Fermi level back.", "Only the nearest neighbours are listed, so longer bonds may be left out. HSE06 often makes so wide a gap too narrow, by a few tenths of an eV or, in the widest, by over 2 eV, so levels may lie further from one edge or both than is given, and one just inside the true gap may be missed. The edges' error also passes into the formation energies of charged states, and of those with a shallow or localised carrier.", "The remaining notes are on the crystal's structure and ground state.", "The crystal lies 15 meV per atom above another structure of this formula, one built by analogy with a form of K₂HfF₆, in space group C2/c."]}, "run_times": {"this_property": ["Our DFT code, r²SCAN single point (9 atoms, 112 k-points): 7 s on 4 vCPUs (Intel Xeon 6975P-C).", "Our DFT code, HSE06 single point with band energies (9 atoms, 54 k-points, bands at 1 k-point): 14 s on 16 vCPUs (AMD EPYC).", "Our DFT code, r²SCAN single point with band energies (9 atoms, 225 k-points, bands at 4 k-points): 7 s on 4 vCPUs (Intel Xeon 6975P-C).", "Our DFT code, r²SCAN DFPT Γ-point phonons, permittivity and Born charges with their ground state (9 atoms, 112 k-points, further k-points of its own for the field's response): 44 s on 4 vCPUs (AMD EPYC).", "pydefect, finite-size charge corrections, 16 runs: 2 to 3 s each on 4 vCPUs (AMD EPYC), summing to 45 s.", "Our DFT code, r²SCAN single point, 5 runs (81 atoms, 1 k-point): from 29 s (charged cell) to 91 s (spin-polarised) on 4 vCPUs (Intel Xeon), summing to 3.8 min.", "Our DFT code, r²SCAN single point with band energies (9 atoms, 225 k-points, bands at 19 k-points): 10 s on 4 vCPUs (Intel Xeon).", "Its runs, timed or not, include those on the perfect crystal, and any on an element, but not those behind its hull of competing phases."]}}